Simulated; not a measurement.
{"formula": "Ag3SiF8", "space_group": "C222", "property": "Bader charges", "method": {"name": "r²SCAN, with Bader's analysis of the density", "program": "our DFT code", "known_error": "In our tests on over 100 crystals, our DFT code's and VASP's mean charges of an element differed by 0.01 e in the median, and by about 0.3 e at most, in perchlorates, where our DFT code's match a calculation with all the electrons."}, "notes": ["Sites are numbered by element in the order of the structure's list, and are given only where an element's atoms differ by 0.05 e or more.", "A Bader charge is not an oxidation state: in a salt it's usually smaller, and in an alloy it also counts how the atoms share the space.", "Our own script averages the atoms' charges, and gives any maximum of the density on a bond between two like atoms of a non-metal or metalloid to those atoms.", "Electrons between the atoms, as in an electride, count as an atom's unless the density has a maximum there.", "The remaining notes are on the crystal's structure and ground state.", "Without a U, r²SCAN can turn an insulating oxide or halide with moments into a metal.", "r²SCAN can give a metal moments that are too large, or that the real one lacks, and can choose the wrong order."], "caution": "The crystal's structure or ground state is in some doubt; see the notes after the results.", "structure": {"cell": {"a": 5.55, "b": 10.488, "c": 6.731}, "sites": [["Ag", "2a", 0, 0, 0], ["Ag", "4k", 0.25, 0.25, 0.7534], ["Si", "2d", 0, 0, 0.5], ["F", "4g", 0, 0.206, 0], ["F", "4h", 0, 0.1652, 0.5], ["F", "8l", 0.2143, 0.0032, 0.6771]], "relaxed_in": "r²SCAN", "starting_structure": "a calculated one from the Alexandria database"}, "values": {"mean_charges_e": {"Ag": 0.98, "Si": 3.41, "F": -0.79}, "charges_of_unlike_sites_e": {"F1": -0.66, "F2": -0.82, "F3": -0.85}, "mean_basin_volumes_Å3": {"Ag": 20.0, "Si": 2.3, "F": 14.7}}, "ground_state": {"method": "r²SCAN", "program": "our DFT code", "energy_above_hull_meV_per_atom": 63, "magnetic_order": "ferromagnetic", "kind_of_order_is_decided_in_this_method": false}, "notes_on_the_results": {"notes": ["The basins leave out 8% of the cell, where the density is under 0.001 electrons per bohr³.", "The remaining notes are on the crystal's structure and ground state.", "The magnetic order is undecided, since the lowest states are too close to rank with confidence.", "The ground state's Fermi level lies about 0.5 eV below a gap of about 2.1 eV, with 1 hole between them for every 12 atoms."]}, "run_times": {"this_property": ["Our DFT code, r²SCAN single point with Bader charges (12 atoms, 480 k-points, spin-polarised): 45 s on 16 vCPUs (AMD EPYC)."]}}